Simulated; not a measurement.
{"formula": "La3Ni2Ru2P4", "space_group": "P-3m1", "property": "electric field gradients and quadrupole couplings", "method": {"name": "r²SCAN", "program": "our DFT code", "known_error": "In our tests on 74 crystals, 83 quadrupole couplings of various elements lay typically 10% from the measured ones, and within 25% four times in five, though small ones can be far off."}, "notes": ["The gradients are for atoms at rest. Vzz is the tensor's principal value of largest size. A coupling is the size of eQVzz/h, for the isotope's tabulated quadrupole moment Q (Stone, IAEA, INDC(NDS)-0833, 2021). A site's number counts its element's sites in the structure's order.", "The gradient at Ni is less sure than the known error says. In our repeats of gradients over 0.3 × 10²¹ V/m² that passed our other checks, our DFT code's and VASP's sizes differed by over a quarter at 17 of 48 sites of Ni and 12 of 44 of Ir, against 4% of all others."], "caution": "Some of these results are doubtful; see the notes after them.", "values": {"sites": {"La1": {"Vzz_1e21_V_per_m2": -6.32, "asymmetry": 0.0, "Vzz_axis": "along c", "isotope": "139La", "quadrupole_coupling_size_MHz": 31.5, "highest_NQR_line_MHz": 6.75}, "La2": {"Vzz_1e21_V_per_m2": -4.1, "asymmetry": 0.0, "Vzz_axis": "along c", "isotope": "139La", "quadrupole_coupling_size_MHz": 20.4, "highest_NQR_line_MHz": 4.38}, "Ni": {"Vzz_1e21_V_per_m2": 6.41, "asymmetry": 0.0, "isotope": "61Ni", "quadrupole_coupling_size_MHz": 25.1, "highest_NQR_line_MHz": 12.6}, "Ru": {"Vzz_1e21_V_per_m2": -4.4, "asymmetry": 0.0, "isotope": "101Ru", "quadrupole_coupling_size_MHz": 48.9, "highest_NQR_line_MHz": 14.7}, "P1": {"Vzz_1e21_V_per_m2": -0.55, "asymmetry": 0.0}, "P2": {"Vzz_1e21_V_per_m2": -1.77, "asymmetry": 0.0}}}, "structure": {"cell": {"a": 3.957, "c": 15.297}, "sites": [["La", "1a", 0, 0, 0], ["La", "2c", 0, 0, 0.2739], ["Ni", "2d", "1/3", "2/3", 0.14], ["Ru", "2d", "1/3", "2/3", 0.5585], ["P", "2d", "1/3", "2/3", 0.4064], ["P", "2d", "1/3", "2/3", 0.864]], "relaxed_in": "r²SCAN", "starting_structure": "a calculated one from the Alexandria database"}, "ground_state": {"method": "r²SCAN", "program": "our DFT code", "energy_above_hull_meV_per_atom": 62, "magnetic_order": "none"}, "notes_on_the_results": {"notes": ["At Ni, Ru, P1 and P2, a coarser mesh of k-points may change the gradient by up to a quarter, or by 0.04 × 10²¹ V/m² where it is small."]}, "run_times": {"this_property": ["Our DFT code, r²SCAN single point with electric field gradients, 2 runs (11 atoms): 11 s (676 k-points) and 19 s (1,152 k-points) on 16 vCPUs (AMD EPYC)."]}}